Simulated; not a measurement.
{"formula": "Ge3N4", "space_group": "P6_3/m", "property": "point defect", "of": {"defect": "interstitial H"}, "method": {"name": "HSE06 supercell at one k-point, with the atoms held where r²SCAN left them after a search in PBEsol, and corrected for its size", "program": "VASP 6.6.1, with our DFT code for the band gap and the permittivities, and pydefect 0.10.1 for the correction", "known_error": "Hydrogen's levels were 0.09 eV from measured ones on average in eight semiconductors, though in wide gaps it came out deep where a shallow state is also seen."}, "notes": ["Charges from +1 to −1 were calculated, in a supercell of 84 atoms whose images lie 10.1 Å apart. There, at one mean-value k-point, away from Γ, VASP relaxed ten defect structures with PBEsol, and then, with r²SCAN, the best at each charge that the defect held. A relaxation stops, often at its first step in the second functional, once it is predicted to gain under 4 meV more in the first or 8 meV in the second, and that gain is counted. One that runs out of steps may have up to 50 meV left. The size correction (after Kumagai and Oba) uses a static permittivity of 9.2 to 9.4 by axis.", "Only its likeliest places were calculated, so a lower one may have been missed. Only the nearest neighbours are listed, so longer bonds may be left out.", "The remaining notes are on the crystal's structure and ground state.", "The gap in r²SCAN is typically 20 to 30% too narrow, by our tests."], "caution": "Some of these results are doubtful; see the notes after them.", "structure": {"cell": {"a": 8.044, "c": 3.08}, "sites": [["Ge", "6h", 0.1714, 0.4063, 0.25], ["N", "2c", "1/3", "2/3", 0.25], ["N", "6h", 0.3306, 0.3028, 0.25]], "relaxed_in": "r²SCAN", "starting_structure": "a calculated one from the Materials Project"}, "values": {"host_band_gap_eV": 3.7, "stable_charges": [1, -1], "transition_levels": [{"charges": "+1/-1", "above_valence_band_eV": 3.31, "below_conduction_band_eV": 0.39}]}, "ground_state": {"method": "r²SCAN", "program": "our DFT code", "energy_above_hull_meV_per_atom": 0, "magnetic_order": "none"}, "notes_on_the_results": {"notes": ["VASP then ran HSE06 on three of the defect's structures and on the perfect cell, with the atoms held. Those are the states that were stable in r²SCAN or might become so, and the hybrid hasn't tested any other charge. The valence-band top is the perfect cell's highest level, moved by r²SCAN's step from its k-point to the true top, and the gap of 3.7 eV is HSE06's by our DFT code.", "As the Fermi level rises through the gap, the defect's charge goes from +1 to −1. (+1/−1) lies 3.31 eV above the valence-band top and 0.39 eV below the conduction-band bottom. It takes more than one electron at once (negative U), and there the charge 0 lies 0.35 eV higher by a hydrogen-like estimate.", "Counting from the valence-band top, the study from r²SCAN's energies, in the same gap, has (+1/−1) at 3.17 eV.", "At a charge of +1, it has 1 N at 1.09 Å. At a charge of −1, it has 1 Ge at 1.62 Å.", "HSE06 often makes so wide a gap too narrow, by a few tenths of an eV or, in the widest, by over 2 eV, so levels may lie further from one edge or both than is given, and one just inside the true gap may be missed."]}, "run_times": {"this_property": ["Our DFT code, r²SCAN single point (14 atoms, 72 k-points): 7 s on 4 vCPUs (AMD EPYC).", "Our DFT code, HSE06 single point (14 atoms, 72 k-points): 19 s on 16 vCPUs (AMD EPYC).", "Our DFT code, r²SCAN single point with band energies (14 atoms, 160 k-points, bands at 4 k-points): 11 s on 4 vCPUs (AMD EPYC).", "Our DFT code, r²SCAN DFPT Γ-point phonons, permittivity and Born charges with their ground state (14 atoms, 144 k-points, further k-points of its own for the field's response): 40 s on 16 vCPUs (AMD EPYC).", "pydefect, finite-size charge corrections, 16 runs: 2 to 3 s each on 4 vCPUs (AMD EPYC), summing to 41 s.", "Its runs, timed or not, include those on the perfect crystal, and the semilocal search for the defect's structures."]}}